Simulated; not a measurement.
{"material": "amorphous SiO₂/largely crystalline HfO₂ with an oxide layer of 75% B and 25% Sm", "family": "dipole layers between amorphous silica and largely crystalline hafnia", "design": {"dopant": "Sm", "codopant": "B", "share": 75}, "added_cations_1e14_per_cm2": {"B": 5.44, "Sm": 1.81}, "method": "Learned potentials made this structure. NEP89 quenched the two films, and PET-MAD relaxed them, and then, with every mass set to 25 u, melted the middle of the stack at 5000 K, held it at 3200 K for 4.5 ps, cooled it to 1400 K in 9 ps and then to 100 K, and relaxed it. r²SCAN in our DFT code at 500 eV (PAW, Γ point, dipole correction) then relaxed it for up to 12 steps, towards 0.12 eV/Å. Atoms tagged 0 stayed where the potentials put them, and those tagged 2 moved as one body. The undoped stacks' and crystalline oxides' values were calculated beforehand in our DFT code, with the same PAW files. A threshold shift is the vacuum step of a blank, which is the same stack with a layer of HfO₂, less this stack's. The learned potential is poor for open 4f shells, so it melted Y in place of Sm, and only the DFT relaxation tells the two apart. There Sm is trivalent, with its 4f electrons held in the core, so their levels are left out of the gap.", "check_against_measurements": "This method missed its check: for six elements, differences between mean shifts were 0.32 V off, where 0.25 was allowed and predicting no change gives 0.44. That supports a large change's direction, and not its size. The other quantities are unchecked. No measured shift was compared for B. No measured shift was compared for Sm.", "limits": "There is no silicon channel, gate metal or fixed charge, and the layer was put at the interface by hand. The potentials have no explicit long-range electrostatics. PET-MAD's energies favour large dipoles more than r²SCAN's do, so it probably exaggerates differences between layers. The slab's free faces can set its gap. The melt's height is fixed by an assumed volume for each oxide, which the added thickness mostly repeats.", "note": "This is one small glass. Its step scatters from glass to glass by 0.6 to 1.2 V, depending on the layer, so only the mean of many is a prediction. A state's shares are as our DFT code divides it among the atoms, and another division would give other shares.", "caution": "Some of these results are doubtful; see the notes after them.", "zero_of_the_shifts": "The blank only adds HfO₂ to HfO₂, which should shift nothing, yet its vacuum step lies 0.26 ± 0.05 V from that of the stack with no layer, for an unknown cause. So the zero of these shifts is unsure by about that much, and those from the blank were mostly more negative than the measured ones. This layer's mean shift is negative from the blank and positive from the stack with no layer, so the calculation doesn't show which way it moves a threshold.", "threshold_shift_of_all_cells_V": {"mean": -0.208, "standard_error": 0.078, "cells": 127, "mean_from_the_stack_with_no_layer": 0.052}, "r2SCAN": {"vacuum_step_hafnia_less_silica_eV": -0.719, "slab_gap_eV": 3.931, "highest_filled_state_shares": {"O": 0.95, "Si": 0.0, "Hf": 0.05, "Sm": 0.0, "B": 0.01}, "lowest_empty_state_shares": {"O": 0.42, "Si": 0.0, "Hf": 0.57, "Sm": 0.0, "B": 0.0}, "threshold_shift_V": -0.774, "largest_force_left_eV_per_angstrom": 0.11, "dopants": {"B": {"effective_coordination_number": 3.13, "oxygen_bond_angstrom": 1.384, "share_of_its_oxygens_on_Si": 0.33, "share_of_its_oxygens_on_Hf": 0.56}, "Sm": {"effective_coordination_number": 5.54, "oxygen_bond_angstrom": 2.346, "share_of_its_oxygens_on_Si": 0.1, "share_of_its_oxygens_on_Hf": 0.8}}, "Si_O_Si_bridges": 44, "oxygens_on_one_Si": 8, "O_O_bonds": 0}, "HSE06_on_that_structure": {"vacuum_step_hafnia_less_silica_eV": -0.795, "slab_gap_eV": 4.998}, "structure_from_the_learned_potentials": {"cell_angstrom": [10.5, 10.5, 29.0], "elements": "O Si Si O O Si Si O O Si O O Si O O O O O Si O O O O O O O O O Si O O Si O O O Si Si O O O Si O O O Si O O Si O O Si Si Si O Si O O O O Si O O Si Si Si O Si Si O O O O Hf Hf O Hf Hf O O O Hf Hf O O O O O O O O O O Hf O O O Hf Hf Hf O O O O O O Hf O Hf O O O O O O O O O Hf Hf Hf O O O Hf O O O Hf O O Hf Hf Hf O O Hf O O Hf O O Hf O Hf O O O O O Sm O B B Sm O B O B O O O B O B", "tags": "10001011111010010011000010101010111011110000100001011100011010100010011012111211221212221212222112122111222112121122222121111112121121222211112211111111111111111111", "positions_angstrom": [[10.253, 0.096, 10.133], [2.773, 7.508, 6.261], [5.548, 6.995, 7.065], [3.584, 1.217, 8.006], [2.899, 0.885, 10.819], [3.217, 6.475, 8.772], [10.039, 4.925, 10.83], [2.165, 2.5, 12.952], [4.501, 7.838, 12.393], [6.287, 9.84, 10.656], [7.597, 2.601, 9.392], [2.497, 7.604, 7.861], [2.372, 1.005, 12.372], [8.548, 8.969, 6.103], [0.393, 4.509, 6.84], [9.899, 8.793, 12.018], [6.854, 7.806, 7.577], [10.115, 5.268, 9.203], [4.025, 0.94, 9.586], [7.728, 6.655, 12.428], [9.142, 8.653, 8.674], [6.147, 5.694, 6.304], [2.276, 0.732, 5.874], [8.913, 0.657, 7.64], [0.352, 3.771, 11.693], [10.33, 0.14, 5.496], [0.864, 0.38, 12.528], [8.212, 4.478, 7.547], [10.039, 10.389, 11.734], [4.796, 1.503, 5.724], [8.539, 4.533, 11.156], [2.027, 4.667, 6.794], [3.129, 6.625, 10.365], [8.781, 0.633, 12.367], [4.898, 10.042, 9.817], [0.05, 9.358, 9.094], [6.059, 3.254, 9.539], [3.294, 0.202, 13.485], [6.108, 0.102, 12.137], [1.926, 8.032, 12.198], [6.69, 4.342, 7.004], [7.545, 0.778, 5.38], [4.416, 7.71, 6.109], [2.776, 3.269, 6.384], [7.288, 1.14, 12.729], [5.593, 3.934, 8.147], [2.401, 5.958, 5.826], [9.656, 5.201, 7.655], [9.346, 6.672, 7.044], [7.047, 2.511, 11.998], [8.824, 0.057, 6.108], [0.818, 3.388, 13.241], [0.54, 7.79, 11.43], [0.844, 8.228, 9.902], [1.202, 10.078, 6.201], [2.55, 5.073, 8.282], [4.798, 6.534, 8.426], [0.02, 6.29, 11.546], [4.979, 2.161, 10.004], [6.364, 1.635, 6.137], [6.056, 4.411, 10.67], [6.475, 1.238, 7.719], [7.152, 4.105, 11.821], [3.366, 1.736, 6.491], [7.773, 1.135, 8.703], [0.888, 9.844, 7.792], [3.196, 7.034, 11.933], [8.456, 7.984, 7.369], [6.737, 3.186, 5.892], [1.156, 4.73, 14.121], [7.486, 0.047, 9.844], [1.851, 8.677, 5.608], [4.443, 3.188, 19.466], [4.606, 2.27, 23.194], [4.687, 4.589, 18.218], [4.481, 8.981, 19.619], [0.919, 8.028, 19.587], [2.855, 1.121, 23.618], [10.108, 10.113, 19.832], [2.826, 10.184, 19.956], [2.853, 10.187, 22.091], [6.358, 10.186, 22.089], [8.434, 10.388, 15.615], [4.606, 3.522, 21.612], [10.116, 6.347, 16.436], [6.358, 8.813, 23.559], [9.856, 8.812, 23.57], [8.117, 8.774, 21.608], [8.482, 5.914, 14.629], [2.853, 6.374, 23.62], [2.001, 6.812, 14.694], [4.606, 0.798, 21.803], [9.853, 4.932, 22.095], [8.105, 6.05, 21.8], [6.357, 1.121, 23.617], [8.54, 0.85, 18.661], [8.175, 9.233, 19.188], [4.605, 7.52, 23.191], [1.321, 7.446, 16.445], [1.097, 8.774, 21.608], [8.108, 3.524, 21.611], [10.296, 2.088, 19.566], [9.484, 7.716, 19.34], [4.272, 9.937, 17.787], [1.105, 0.801, 21.802], [2.852, 4.933, 22.098], [4.604, 6.048, 21.805], [2.414, 0.328, 18.016], [2.837, 2.177, 18.748], [6.357, 3.562, 23.565], [1.515, 8.939, 17.935], [8.108, 0.801, 21.799], [0.108, 8.861, 15.576], [8.578, 3.664, 17.376], [1.104, 3.523, 21.615], [2.851, 8.813, 23.559], [6.355, 6.372, 23.618], [8.108, 2.268, 23.193], [6.355, 4.934, 22.094], [3.506, 6.187, 18.56], [4.606, 8.773, 21.608], [7.367, 8.552, 17.458], [1.423, 6.349, 18.387], [5.222, 8.39, 16.747], [0.362, 0.737, 17.717], [6.349, 9.785, 19.989], [6.398, 2.802, 19.528], [8.107, 7.52, 23.19], [3.014, 7.532, 19.991], [9.851, 3.56, 23.569], [9.862, 4.419, 16.071], [5.354, 8.918, 13.805], [1.102, 7.521, 23.192], [6.058, 10.104, 15.496], [9.852, 6.368, 23.62], [9.856, 10.182, 22.093], [9.855, 1.117, 23.62], [1.103, 6.049, 21.804], [0.991, 3.763, 19.249], [5.231, 7.43, 18.6], [6.882, 8.389, 11.069], [8.362, 2.941, 19.219], [2.855, 3.563, 23.57], [1.104, 2.267, 23.197], [7.421, 8.742, 13.414], [3.784, 9.188, 15.15], [2.328, 0.474, 15.772], [5.865, 7.512, 15.083], [6.963, 4.676, 13.309], [10.498, 0.562, 15.557], [3.44, 7.203, 16.847], [10.002, 0.809, 18.929], [7.416, 7.957, 12.288], [8.55, 7.987, 15.595], [7.09, 1.315, 14.299], [2.047, 5.775, 13.883], [2.815, 4.591, 19.973], [7.209, 0.271, 15.218], [9.785, 4.539, 19.902], [10.311, 2.739, 14.386], [0.792, 3.84, 17.273], [7.728, 5.798, 13.538], [2.88, 5.685, 12.788], [3.103, 10.325, 14.853]]}, "structure_after_r2SCAN": {"cell_angstrom": [10.5, 10.5, 29.0], "elements": "O Si Si O O Si Si O O Si O O Si O O O O O Si O O O O O O O O O Si O O Si O O O Si Si O O O Si O O O Si O O Si O O Si Si Si O Si O O O O Si O O Si Si Si O Si Si O O O O Hf Hf O Hf Hf O O O Hf Hf O O O O O O O O O O Hf O O O Hf Hf Hf O O O O O O Hf O Hf O O O O O O O O O Hf Hf Hf O O O Hf O O O Hf O O Hf Hf Hf O O Hf O O Hf O O Hf O Hf O O O O O Sm O B B Sm O B O B O O O B O B", "tags": "10001011111010010011000010101010111011110000100001011100011010100010011012111211221212221212222112122111222112121122222121111112121121222211112211111111111111111111", "positions_angstrom": [[10.28, 0.127, 10.097], [2.773, 7.508, 6.261], [5.548, 6.995, 7.065], [3.584, 1.217, 8.006], [2.872, 0.986, 10.728], [3.217, 6.475, 8.772], [10.044, 4.994, 10.818], [2.221, 2.639, 12.878], [4.554, 7.939, 12.296], [6.3, 9.868, 10.648], [7.622, 2.614, 9.365], [2.497, 7.604, 7.861], [2.408, 1.148, 12.286], [8.548, 8.969, 6.103], [0.393, 4.509, 6.84], [9.97, 8.889, 12.03], [6.854, 7.806, 7.577], [10.115, 5.268, 9.203], [4.047, 0.977, 9.569], [7.769, 6.713, 12.402], [9.142, 8.653, 8.674], [6.147, 5.694, 6.304], [2.276, 0.732, 5.874], [8.913, 0.657, 7.64], [0.438, 3.857, 11.581], [10.33, 0.14, 5.496], [0.902, 0.522, 12.484], [8.212, 4.478, 7.547], [10.089, 10.476, 11.705], [4.796, 1.503, 5.724], [8.568, 4.563, 11.193], [2.027, 4.667, 6.794], [3.126, 6.646, 10.352], [8.829, 0.754, 12.287], [4.905, 10.076, 9.826], [0.05, 9.358, 9.094], [6.091, 3.279, 9.54], [3.386, 0.356, 13.328], [6.165, 0.164, 12.116], [1.967, 8.05, 12.196], [6.69, 4.342, 7.004], [7.545, 0.778, 5.38], [4.416, 7.71, 6.109], [2.776, 3.269, 6.384], [7.333, 1.242, 12.664], [5.593, 3.934, 8.147], [2.401, 5.958, 5.826], [9.656, 5.201, 7.655], [9.346, 6.672, 7.044], [7.008, 2.585, 11.914], [8.824, 0.057, 6.108], [0.88, 3.538, 13.135], [0.573, 7.842, 11.444], [0.86, 8.247, 9.905], [1.202, 10.078, 6.201], [2.55, 5.073, 8.282], [4.798, 6.534, 8.426], [-0.01, 6.366, 11.543], [5.015, 2.181, 9.999], [6.364, 1.635, 6.137], [6.086, 4.488, 10.617], [6.475, 1.238, 7.719], [7.143, 4.179, 11.802], [3.366, 1.736, 6.491], [7.773, 1.135, 8.703], [0.888, 9.844, 7.792], [3.261, 7.091, 11.904], [8.456, 7.984, 7.369], [6.737, 3.186, 5.892], [1.198, 4.888, 14.011], [7.504, 0.058, 9.839], [1.851, 8.677, 5.608], [4.62, 3.587, 19.295], [4.743, 2.744, 23.006], [4.944, 5.06, 18.165], [4.61, 9.422, 19.45], [1.062, 8.493, 19.423], [2.992, 1.595, 23.43], [10.276, 10.556, 19.677], [2.95, 10.632, 19.759], [2.99, 10.661, 21.902], [6.495, 10.66, 21.901], [8.521, 10.565, 15.525], [4.742, 3.997, 21.424], [10.258, 6.616, 16.302], [6.495, 9.287, 23.371], [9.993, 9.286, 23.382], [8.254, 9.249, 21.419], [8.588, 5.925, 14.55], [2.99, 6.848, 23.431], [2.197, 6.881, 14.681], [4.743, 1.272, 21.615], [9.99, 5.406, 21.907], [8.242, 6.524, 21.611], [6.494, 1.595, 23.429], [8.705, 1.245, 18.466], [8.303, 9.677, 19.033], [4.742, 7.994, 23.003], [1.477, 7.717, 16.342], [1.234, 9.248, 21.419], [8.245, 3.999, 21.422], [10.445, 2.527, 19.368], [9.632, 8.177, 19.111], [4.413, 10.281, 17.585], [1.242, 1.275, 21.614], [2.989, 5.408, 21.909], [4.741, 6.522, 21.616], [2.588, 0.734, 17.816], [3.074, 2.579, 18.483], [6.494, 4.036, 23.377], [1.687, 9.308, 17.736], [8.244, 1.275, 21.611], [0.276, 9.07, 15.385], [8.698, 4.003, 17.205], [1.241, 3.997, 21.427], [2.988, 9.287, 23.371], [6.492, 6.846, 23.43], [8.244, 2.742, 23.004], [6.492, 5.408, 21.906], [3.658, 6.581, 18.502], [4.743, 9.247, 21.419], [7.438, 8.884, 17.374], [1.539, 6.713, 18.289], [5.362, 8.669, 16.654], [0.534, 1.12, 17.568], [6.472, 10.245, 19.805], [6.548, 3.13, 19.371], [8.244, 7.994, 23.002], [3.125, 7.987, 19.858], [9.988, 4.034, 23.38], [9.975, 4.704, 15.888], [5.439, 9.006, 13.711], [1.239, 7.995, 23.003], [6.149, 10.271, 15.326], [9.989, 6.843, 23.431], [9.993, 10.656, 21.904], [9.992, 1.591, 23.432], [1.24, 6.523, 21.615], [1.107, 4.242, 19.051], [5.36, 7.818, 18.54], [6.907, 8.423, 11.036], [8.502, 3.346, 19.067], [2.992, 4.037, 23.382], [1.241, 2.741, 23.009], [7.528, 8.842, 13.334], [3.877, 9.38, 15.015], [2.502, 0.752, 15.595], [5.972, 7.666, 15.025], [6.944, 4.762, 13.282], [10.603, 0.818, 15.392], [3.581, 7.508, 16.763], [10.168, 1.231, 18.756], [7.48, 8.017, 12.249], [8.655, 8.144, 15.528], [7.199, 1.51, 14.222], [2.181, 5.865, 13.851], [2.953, 4.986, 19.797], [7.306, 0.447, 15.118], [9.896, 4.979, 19.706], [10.326, 2.929, 14.228], [0.946, 4.183, 17.079], [7.773, 5.845, 13.501], [3.028, 5.736, 12.766], [3.227, 10.529, 14.706]]}, "notes_on_the_results": {"known_limit": "Where our DFT code holds a lanthanide's 4f shell in the core, it uses pslibrary's PAW files with an added f projector. That projector was set by agreement with VASP, so a repeat in VASP isn't wholly independent. "}, "run_times": ["melt and quench of 2 cells with the learned potential PET-MAD, 64 runs (164 atoms): 2,184 to 7,458 s each on 4 vCPUs (AMD EPYC, Intel Xeon).", "r²SCAN relaxation in our DFT code, 128 runs (164 atoms): 127 to 865 s each on 16 vCPUs (AMD EPYC, Intel Xeon).", "HSE06 single point in our DFT code, 4 runs (164 atoms): 640 to 742 s each on 16 vCPUs (AMD EPYC, Intel Xeon)."]}